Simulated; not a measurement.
{"formula": "InAsO3", "space_group": "Pnma", "property": "refractive index and optical absorption", "method": {"name": "r²SCAN by independent particles, moved to HSE06's gap, without excitons, local fields, phonons or spin–orbit coupling", "program": "dft", "known_error": "In our tests on 54 crystals with direct gaps over 1.2 eV, it missed the refractive index measured below the gap by 3% on average, while Abbe numbers were about a quarter too high, and absorption near the edge was often only half the measured."}, "notes": ["The onsets share the error of HSE06's gap. In our tests on 31 oxides and halides of Zn, Cd, Ga, In, Ge, Sn or Sb, HSE06's gap was nearly always narrower than the measured one, by 0.55 eV on average.", "Coordinates of k are in the reciprocal axes of the conventional cell.", "The remaining notes are on the crystal's structure and ground state.", "The gap in r²SCAN is typically 20 to 30% too narrow, by our tests."], "values": {"refractive_index_at_long_wavelengths": 2.12, "electronic_permittivity": 4.49, "refractive_index_at_589_nm": 2.18, "refractive_index_at_589_nm_by_polarisation": {"along a": 2.16, "along b": 2.22, "along c": 2.18}, "birefringence_at_long_wavelengths": 0.057, "birefringence_at_589_nm": 0.053, "abbe_number": 23, "onset_of_direct_absorption_at_1_per_μm_eV": 3.93, "onset_above_band_gap_eV": 0.6, "onset_of_direct_absorption_at_10_per_μm_eV": 4.31, "direct_absorption_at_589_nm_per_μm": 0, "efficiency_of_an_ideal_solar_cell_0.5_μm_thick_by_direct_absorption_percent": 0.4}, "structure": {"cell": {"a": 6.139, "b": 7.914, "c": 5.156}, "sites": [["In", "4a", 0, 0, 0], ["As", "4c", 0.0129, 0.25, 0.4782], ["O", "4c", 0.0629, 0.25, 0.8217], ["O", "8d", 0.1806, 0.076, 0.3668]], "relaxed_in": "r²SCAN", "starting_structure": "a calculated one from the Alexandria database"}, "ground_state": {"method": "r²SCAN", "program": "dft", "energy_above_hull_meV_per_atom": 43, "magnetic_order": "none"}, "notes_on_the_results": {"notes": ["Every transition is moved up by 0.74 eV, which makes the least direct gap 3.47 eV, as in HSE06. The band gap in HSE06 is 3.33 eV, and without phonons nothing is absorbed between the two.", "The transition across r²SCAN's least direct gap, at a point near k = (0.13, 0, 0), is weak: its Kane energy 2|p|²/m is 0.03 eV, as a mean over polarisations (0.00 along a, 0.00 along b and 0.08 along c). The first transition at that point whose mean Kane energy is 1 eV or more lies 1.91 eV higher.", "Direct absorption that is under 1 per μm, but can still matter in a thick piece, begins at the least direct gap of 3.47 eV.", "Some polarisation reaches 1 per μm at 3.66 eV, and at 4.14 eV all of them do, a spread of 0.48 eV. By axis, it is first reached at 3.85 eV along a, 4.01 eV along b and 3.66 eV along c. In between, the strongest absorption falls back to 0.88 per μm, at 3.83 eV.", "Up to 10 eV, the mean ε₂, smoothed by 0.1 eV, has peaks of 4.9 at 4.8 eV, 3.9 at 5.8 eV and 5.1 at 7.7 eV."]}, "run_times": {"this_property": ["HSE06 single point with band energies (20 atoms, 54 k-points, bands at 8 k-points): 30 s on 16 vCPUs (AMD EPYC).", "r²SCAN single point with independent-particle optics (20 atoms, 72 k-points, 36-point k-mesh for the optics, 148 bands, k·p interpolation between the k-points): 58 s on 4 vCPUs (AMD EPYC).", "r²SCAN single point with independent-particle optics (20 atoms, 72 k-points, 1 k-point for the optics, 31 empty bands): 20 s on 4 vCPUs (AMD EPYC).", "Together these used 13 vCPU-minutes."]}}